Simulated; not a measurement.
{"formula": "Hf3ZrN", "space_group": "Immm", "property": "Bader charges", "method": {"name": "r²SCAN, with Bader's analysis of the density", "program": "our DFT code", "known_error": "In our tests on over 100 crystals, our DFT code's and VASP's mean charges of an element differed by 0.01 e in the median, and by about 0.3 e at most, in perchlorates, where our DFT code's match a calculation with all the electrons."}, "notes": ["Sites are numbered by element in the order of the structure's list, and are given only where an element's atoms differ by 0.05 e or more.", "A Bader charge is not an oxidation state: in a salt it's usually smaller, and in an alloy it also counts how the atoms share the space.", "Our own script averages the atoms' charges, and gives any maximum of the density on a bond between two like atoms of a non-metal or metalloid to those atoms.", "Electrons between the atoms, as in an electride, count as an atom's unless the density has a maximum there.", "The values leave out spin–orbit coupling."], "caution": "The crystal's structure or ground state is in some doubt; see the notes after the results.", "structure": {"cell": {"a": 6.28, "b": 6.377, "c": 9.265}, "sites": [["Hf", "4e", 0.2507, 0, 0], ["Hf", "8l", 0, 0.2522, 0.2439], ["Zr", "4f", 0.2483, 0.5, 0], ["N", "4g", 0, 0.2435, 0]], "relaxed_in": "r²SCAN", "starting_structure": "a calculated one from the Alexandria database"}, "values": {"mean_charges_e": {"Hf": 0.37, "Zr": 0.94, "N": -2.03}, "charges_of_unlike_sites_e": {"Hf1": 0.76, "Hf2": 0.17}, "mean_basin_volumes_Å3": {"Hf": 21.1, "Zr": 17.6, "N": 11.8}, "electrons_outside_the_atoms_per_formula_unit": 0.02}, "ground_state": {"method": "r²SCAN", "program": "our DFT code", "energy_above_hull_meV_per_atom": 112, "magnetic_order": "none"}, "notes_on_the_results": {"notes": ["The density has maxima away from the nuclei, whose 0.02 electrons per formula unit belong to no atom.", "The remaining notes are on the crystal's structure and ground state.", "Another structure of this formula, one from Alexandria in space group Cm, lies 74 meV per atom below the crystal."]}, "run_times": {"this_property": ["Our DFT code, r²SCAN single point with Bader charges (10 atoms, 480 k-points): 83 s on 4 vCPUs (Intel Xeon)."]}}